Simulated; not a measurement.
{"title": "Diffusion of Ga through Ti₃SiC₂, by Si vacancies", "series": ["Ga in conducting carbides, on a non-metal's site", "Guests in Ti₃SiC₂, on the Si site"], "method": "Plane-wave PAW DFT in our DFT code, in a neutral periodic cell of the ideal crystal, of fixed size, at 0 K, with no zero-point energy or spin–orbit coupling. The learned potential PET-OMat-S 1.0 proposed starting structures, and gives none of the values. r²SCAN relaxed them with quicker settings: a 2×2×2 k-mesh, a smearing of 0.2 eV, coarser grids, larger cores for a host's late metals, and plane waves that fade out around 390 eV. r²SCAN's energies are single points at those structures, on a 6×6×4 mesh (interpolated from a coarser one) with that cutoff at 390 eV and a search for lower electronic and magnetic states, and are extrapolated from a smearing of 0.1 eV to none. PBEsol, RPBE and optB86b-vdW gave single points on the coarse mesh, with spin only where r²SCAN has moments and with those structures stretched to each one's own lattice, and take r²SCAN's correction for the mesh.", "search": "The potential found 5 forms and tried 29 paths between them. r²SCAN then made 5 relaxations, screened the saddles that could matter by single points, and made 3 climbing-image elastic bands, from bent starts. No saddle's vibrations were calculated. The search allows one vacancy, within 6.1 Å of the guest, and at most one host atom on a wrong site, so it leaves out clusters of vacancies. This is diffusion through the perfect lattice, while in a real film grain boundaries are often much faster.", "definitions": "The migration barrier is the highest saddle of the lowest path found on which the guest can travel without end, over the defect's lowest form. The pair has to travel as a whole, so the vacancy must also get round the guest, or leave it and come back. A binding energy is positive where the two attract. The activation energies are the highest saddle over the lone guest on its site, with and without the cost of making the vacancy, and hold at low temperature while few guests are paired. But where a vacancy costs less than the binding energy, most guests on these sites are paired in equilibrium, so the one with equilibrium vacancies counts from the pair, and equals the migration barrier. Clusters aren't allowed for. A guest that prefers another sort of site has to pay that difference too. A removed host atom joins its own pure element (hexagonal close-packed Ti; diamond-cubic Si; diamond), so energies for different sites aren't for one equilibrium. A relaxation volume is by how much the defect would swell the crystal at a fixed shape (which the bulk modulus also assumes), and directions are on the conventional cell's three axes.", "known_errors": "Against measurements, the main method's activation energies with equilibrium vacancies, taken at a pure element's chemical potential or midway between the two and not at these records' narrower limits, were 51% off on average (2.25 eV, and at worst 101% too high, for Mo in MoSi₂) for 10 cases in TiC, ZrC, NbC, NiAl, MoSi₂, TiSi₂, CoSi₂ and TiN, and 9 were too high. That misses our mark for the values. The other functionals erred alike. The cell's size and the search's limits explain a part. The rest, which wasn't tested, is probably that real samples are off stoichiometry, and diffuse by clusters of defects or along boundaries. So diffusion in a real film may be many decades faster. The barrier wasn't checked apart from the other terms. In tests, a final mesh 1.6 times as dense moved 9 barriers by 0.01 eV on average (0.4% of their size, and 0.03 eV at most), and 21 vacancies' formation energies by 0.03 eV on average (1.4% of their size, and 0.13 eV at most). Cells of twice the size moved 14 barriers by 0.09 eV on average (3.0% of their size, and 0.39 eV at most), and 12 vacancies' formation energies by 0.07 eV on average (2.3% of their size, and 0.29 eV at most). VASP in our DFT code's place moved 7 barriers by 0.01 eV on average (0.3% of their size, and 0.02 eV at most), and 4 vacancies' formation energies by 0.01 eV on average (0.3% of their size, and 0.02 eV at most). The search can miss a lower path or form. Of 53 routes that a test searched again, twice as hard and with other potentials, 4 ended with a saddle or a resting form over 0.1 eV lower, and 2 with one that much higher, by up to 23% of the barrier. Binding energies are less sure in proportion. The denser mesh moved 7 of them by 0.03 eV on average (9% of their size, and 0.06 eV at most), and the larger cells moved 10 by 0.04 eV (10%, and 0.14 eV at most).", "host": {"name": "Ti₃SiC₂", "structure": "layered MAX phase", "space_group": "P6_3/mmc (194)", "r²SCAN lattice constants, Å": [3.067, 3.067, 17.681], "r²SCAN bulk modulus, GPa": 193, "supercell": "192 sites, at least 12.27 Å from their images", "formation energy, eV per atom": {"r²SCAN": -0.97, "PBEsol": -0.93, "RPBE": -0.86, "optB86b-vdW": -0.93}, "r²SCAN mean Bader charges, e": {"Ti": 1.62, "Si": -1.04, "C": -1.92}}, "values": {"migration barrier, eV": {"r²SCAN": 0.86, "PBEsol": 0.9, "RPBE": 0.86, "optB86b-vdW": 0.88}, "vacancy's formation energy, eV": {"against pure Si": {"r²SCAN": 2.04, "PBEsol": 2.48, "RPBE": 1.96, "optB86b-vdW": 2.3}}, "activation energy with equilibrium vacancies, eV": {"against pure Si": {"r²SCAN": 2.93, "PBEsol": 3.39, "RPBE": 2.83, "optB86b-vdW": 3.2}}, "binding energy of the lowest pair, eV": {"r²SCAN": -0.02, "PBEsol": -0.01, "RPBE": -0.01, "optB86b-vdW": -0.02}, "activation energy at a fixed concentration of vacancies, eV": {"r²SCAN": 0.89, "PBEsol": 0.91, "RPBE": 0.87, "optB86b-vdW": 0.9}, "r²SCAN binding energy of a pair 5.31 Å apart, eV": -0.02, "the path's highest hop that moves the guest": {"in which": "the guest moves 2.96 Å", "its top over the lowest pair, eV": {"r²SCAN": 0.86, "PBEsol": 0.9, "RPBE": 0.86, "optB86b-vdW": 0.88}}, "directions": "That barrier is for travel within the (0 0 1) plane or any equivalent. No way in all three dimensions was established. A vacancy that goes further than 6.1 Å from the guest wasn't tried, and might open more directions at that barrier.", "agreement": "r²SCAN, PBEsol, RPBE and optB86b-vdW put the migration barrier from 0.86 to 0.90 eV, a spread of 5% of r²SCAN's value."}, "rates": {"about": "Each is log₁₀ of a rate in s⁻¹, as ν exp(−E/kT) with that functional's energy. ν is 2.5 THz, the frequency in a sine-shaped well of the limiting hop's r²SCAN height, length and mass. That leaves out the entropy and the number of equivalent hops, which can add two or more decades, and an error of 0.1 eV is 0.75 decades at 400 °C.", "one pair's passages over the highest saddle": {"100 °C": {"r²SCAN": 0.7, "PBEsol": 0.2, "RPBE": 0.8, "optB86b-vdW": 0.5}, "400 °C": {"r²SCAN": 5.9, "PBEsol": 5.6, "RPBE": 6.0, "optB86b-vdW": 5.8}, "800 °C": {"r²SCAN": 8.3, "PBEsol": 8.1, "RPBE": 8.4, "optB86b-vdW": 8.3}}}, "the lowest form, in r²SCAN": {"form": "The guest is on a site of Si, 0.01 Å from its centre. Empty site: Si (5.3 Å from the guest).", "guest's nearest atoms' distances, Å": {"Ti": [2.72, 2.72, 2.72, 2.72, 2.73, 2.73], "Si": [2.98, 2.98, 3.04, 3.05, 3.08, 3.08]}, "guest's Bader charge, e": -0.78, "guest's Bader volume, Å³": 19.3, "guest's moment, μB": 0.0, "relaxation volume, Å³": 2.9, "atoms around the guest (x y z from it, Å)": "Ti -1.52 0.90 2.06; Ti -1.53 0.90 -2.06; Ti 0.02 -1.77 2.06; Ti 0.02 -1.77 -2.06; Ti 1.56 0.89 -2.05; Ti 1.56 0.89 2.05; Si -1.53 -2.56 0.00; Si -2.98 -0.06 0.00; Si -1.55 2.62 0.00; Si 1.49 -2.66 0.00; Si 1.56 2.66 0.00; Si 3.08 0.01 0.00"}, "the highest saddle, in r²SCAN": {"on a hop in which": "the guest moves 2.96 Å", "guest's nearest atoms' distances, Å": {"Si": [2.45, 2.92], "Ti": [2.52, 2.52, 2.88, 2.88, 2.89, 2.89]}, "guest's Bader charge, e": -0.96, "guest's Bader volume, Å³": 23.7, "guest's moment, μB": 0.0, "relaxation volume, Å³": 4.3, "atoms around the guest (x y z from it, Å)": "Si 2.13 1.21 0.00; Ti -1.13 -0.65 2.16; Ti -1.13 -0.65 -2.16; Ti 0.46 1.99 2.03; Ti 0.46 1.99 -2.03; Ti 1.96 -0.60 2.03; Ti 1.96 -0.60 -2.03; Si -2.53 -1.45 0.00; C 0.44 0.25 3.19; C 0.44 0.25 -3.20"}, "path": {"about": "Energies here are r²SCAN's with the quicker settings, over form A, which is the lowest with the final ones. These hops can be repeated without end, and each round advances the guest by 2.66 Å along [1 -1 0] on average.", "forms": {"A": {"energy, eV": 0.0, "form": "The guest is on a site of Si, 0.01 Å from its centre. Empty site: Si (5.3 Å from the guest)."}, "B": {"energy, eV": 0.06, "form": "The guest is on a site of Si, 0.08 Å from its centre. Empty site: Si (3.0 Å from the guest)."}}, "hops": [{"from": "A", "to": "B", "in which": "an atom of Si moves 3.0 Å", "top, eV": 0.68}, {"from": "B", "to": "B", "in which": "the guest moves 2.96 Å", "top, eV": 0.84}, {"from": "B", "to": "B", "in which": "an atom of Si moves 2.88 Å", "top, eV": 0.6}, {"from": "B", "to": "A", "in which": "an atom of Si moves 3.0 Å", "top, eV": 0.68}]}, "run_times": ["r²SCAN relaxation of the perfect supercell, in our DFT code (192 atoms): 189 s on 16 vCPUs (AMD EPYC).", "r²SCAN single points at the full cutoff, on the fine mesh with a search for lower electronic states, and on the coarse mesh, in our DFT code, 2 runs (191 to 192 atoms): 1,131 to 1,144 s each on 32 vCPUs (AMD EPYC, Intel Xeon).", "single points in PBEsol, RPBE, optB86b-vdW, in our DFT code, 2 runs (191 to 192 atoms): 349 to 435 s each on 8 vCPUs (AMD EPYC, Intel Xeon).", "relaxations of a reference crystal or molecule in each functional, in our DFT code, 10 runs (2 to 12 atoms): 4 to 217 s each on 8 vCPUs (AMD EPYC, Intel Xeon).", "a search for forms and paths with the learned potential PET-OMat-S 1.0, which only proposes structures (191 atoms): 765 s on 8 vCPUs (AMD EPYC).", "a stretch of the search for the lowest path, which is many r²SCAN relaxations and elastic bands, in our DFT code (191 atoms): 105 s on one H100.", "r²SCAN single points at the full cutoff, on the fine mesh with a search for lower electronic states, and on the coarse mesh, in our DFT code, 6 runs (191 to 192 atoms): 58 to 95 s each on one H100.", "single points in PBEsol, RPBE, optB86b-vdW, in our DFT code, 2 runs (191 to 192 atoms): 14 to 94 s each on one H100.", "a search for single sites' forms with the learned potential PET-OMat-S 1.0, which only proposes structures, 2 runs (191 to 192 atoms): 96 to 1,335 s each on 4 vCPUs (AMD EPYC, Intel Xeon).", "r²SCAN relaxations of one site, in our DFT code, 2 runs (191 to 192 atoms): 210 to 241 s each on 8 vCPUs (AMD EPYC, AMD EPYC 9755)."]}